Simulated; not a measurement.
{"formula": "Y2Ti2O7", "space_group": "Fd-3m", "property": "vacancy", "of": {"defect": "Ti vacancy", "charge": 0}, "method": {"name": "r²SCAN supercell, relaxed in a fixed cell", "program": "dft", "known_error": "In 25 pure metals the vacancy's energy was 0.3 eV from the measured one on average and up to 1.1 eV off, and five vacancies other than O's in compounds with a gap were 0.2 to 1.1 eV too low; no alloy or metallic compound was checked, and of magnetic compounds only two oxides, whose O vacancies were 0.3 and 0.9 eV too high."}, "notes": ["Those differ slightly, which adds to the error of any difference between the runs, and can by itself fail a check.", "Only the neutral defect was calculated, though in a crystal with a gap a charged one may cost less.", "The remaining notes are on the crystal's structure and ground state.", "A real form can lie above another if it is made at high pressure or temperature. DFT can also misrank two forms, as r²SCAN puts rutile above anatase, and hcp Co above bcc.", "In a wide-gap oxide of Ti, V, Nb, Ta, Mo or W, the gap in r²SCAN is typically 0 to 15% below the measured edge of absorption, by our tests."], "structure": {"origin_choice": 2, "cell": {"a": 10.095}, "sites": [["Y", "16c", 0, 0, 0], ["Ti", "16d", 0.5, 0.5, 0.5], ["O", "8a", 0.125, 0.125, 0.125], ["O", "48f", 0.4204, 0.125, 0.125]], "relaxed_in": "r²SCAN", "starting_structure": "a measured one from the Crystallography Open Database"}, "values": {"formation_energy_with_its_atom_put_in_its_element_eV": null, "element_as": null, "change_of_net_moment_muB": null}, "ground_state": {"method": "r²SCAN", "program": "dft", "energy_above_hull_meV_per_atom": 9, "magnetic_order": "none"}, "notes_on_the_results": {"notes": ["Its energy isn't settled. One Y lies 8.7 Å away, about as far as the supercell reaches, yet its bond to one O, which is 6.3 Å from the defect, goes from 2.48 to 2.93 Å. So the distortion may be that of the defect and its copies together, and a lone one's may differ. In a supercell of 88 atoms that repeats every 10.1 Å, the calculation gave 13.47 eV for the vacancy, against ω-Ti (space group P6/mmm, lower in r²SCAN than its usual form). A lone vacancy's energy in this crystal may be very different, so nothing here counts as a value. A learned potential (PET-OMat) gave DFT its first guess. Five further starting structures for DFT had a new bond or two between the vacancy's anions. Those gave no clearly lower form.", "The remaining notes are on the crystal's structure and ground state.", "The crystal lies 9 meV per atom above another structure of this formula, one built by analogy with a form of Nd₂Ti₂O₇, in space group P2_1."]}, "run_times": {"this_property": ["The learned potential PET-OMat, relaxations of a supercell with a vacancy (87 atoms, 1 defect position): 77 s on 16 vCPUs (Intel Xeon).", "r²SCAN relaxation in a fixed cell, 12 runs (2×2×2 k-mesh): from 19 s (87 atoms, 6 steps) to 1.8 min (87 atoms, spin-polarised, 10 steps) on 16 vCPUs (AMD EPYC), summing to 14 min.", "r²SCAN single point, 22 runs (87 atoms): from 26 s to 2.3 min (both of those: 2×2×2 k-mesh, spin-polarised) on 16 vCPUs, summing to 20 min.", "r²SCAN single point, 3 runs: from 7 s (22 atoms, 32 k-points) to 48 s (87 atoms, 2×2×2 k-mesh) on 4 vCPUs (AMD EPYC), summing to 65 s.", "r²SCAN single point, 2 runs (87 atoms, 2×2×2 k-mesh, spin-polarised): 93 s to 1.9 min each on 16 vCPUs (AMD EPYC).", "Together these used 11 vCPU-hours.", "Its runs, timed or not, include those on the perfect crystal, but not any shared ones behind its element's energy."]}}